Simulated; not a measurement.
{"formula": "Mn3O4", "space_group": "I4_1/amd", "property": "a U for most anions' p and metals' d shells, and the gap", "method": {"name": "ACBN0, starting from the crystal as relaxed in r²SCAN+U (U = 1.7 eV on Mn)", "program": "Octopus 16.4; Quantum ESPRESSO 7.5", "run_in": "PBEsol+U by ACBN0", "as_run": ["Octopus calculated a U, less its J, for each shell below, from its own orbitals and occupations by ACBN0, self-consistently in PBEsol, starting from the ground state's magnetic order, without spin–orbit coupling and with no atom moved."], "by_quantity": ["band gap: PBEsol with ACBN0's U's"], "in_general": "ACBN0 gives most anions' p shells and most metals' filled or filling d shells a U, from their Hartree–Fock energy, self-consistently in PBEsol without spin–orbit coupling. Its orbitals aren't orthogonalised, which can change gaps by 1 eV. A magnet starts from its ground state's order, and its orbitals' states aren't searched. On 67 crystals, four magnetic, our tests missed measured gaps by 0.5 eV on average, and by up to 2.4. Octopus calculates the U's and the bands, and Quantum ESPRESSO checks the gap with the same U's. Our own scripts read the gaps from them.", "caveats": ["These electrons may settle in several states, and Octopus can't search for the lowest, so the gap may be that of a higher one."]}, "notes": ["Octopus calculated a U, less its J, for each shell below, from its own orbitals and occupations by ACBN0, self-consistently in PBEsol, starting from the ground state's magnetic order, without spin–orbit coupling and with no atom moved.", "The band edges were sought on the k-mesh, and at the ground state's own edges and nearest valleys.", "These electrons may settle in several states, and Octopus can't search for the lowest, so the gap may be that of a higher one."], "values": {"band_gap_by_ACBN0_in_eV": 1.27, "mean_U_of_the_most_electronegative_anion's_p_shell_by_ACBN0_in_eV": 5.4}, "structure": {"origin_choice": 2, "cell": {"a": 5.78, "c": 9.48}, "sites": [["Mn", "4a", 0, 0.75, 0.125], ["Mn", "8d", 0, 0, 0.5], ["O", "16h", 0, 0.0277, 0.258]], "relaxed_in": "r²SCAN+U (U = 1.7 eV on Mn)", "starting_structure": "a measured one from the Crystallography Open Database"}, "notes_on_the_results": {"notes": ["Hubbard U: Mn1 3d 3.72, Mn2 3d 3.19 and O 2p 5.38 eV. No other shell gets one. A state counts towards a U by its share on that shell, so the U is smaller, often by half, where the shell's band mixes with another.", "Band gap: those U's give 1.27 eV (Quantum ESPRESSO, which checks it, gives 1.26 eV). In plain PBEsol, on the same structure, the gap is 0.72 eV.", "Moments in those shells, with the ground state's in atomic spheres after them: Mn1 3d 4.51 (4.03) and Mn2 3d 3.68 (3.35) μB."]}, "run_times": {"this_calculation": ["Octopus, PBEsol ACBN0 self-consistent DFT+U ground state with a second run without U (14 atoms, 4×4×4 k-mesh, 38×34×34 real-space grid, spin-polarised): 50 min on 32 vCPUs (Intel Xeon)."]}}